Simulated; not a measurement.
{"film": "amorphous In–Ga oxide (In:Ga = 2:1)", "defect": "none", "method": "Plane-wave PAW DFT in VASP 6.6.1, with the potentials In_d, Ga_d_GW, Zn, O and H, at 450 eV, in a periodic amorphous cell of about 72 metal atoms, made self-consistent at the one k-point (¼, ¼, ¼). Each run begins with a rough one in PBEsol, which in a charged cell gives a BRMIX warning, as it starts from neutral atoms. Every run is a single point at a structure that r²SCAN relaxed in our DFT code, in a cell that a learned potential had quenched. The O K edge is the absorption of X-rays by one O's 1s electron, in the dipole approximation, as the mean of three polarisations. The cell is made self-consistent, without spin, with a whole 1s electron or half of one taken from that O and from the cell, in the meta-GGA r²SCAN or LAK. With that density held, the empty levels are found at four special k-points. A line's energy is its level, plus the cost in total energy of the whole hole in the same functional, plus one constant for each method, which puts crystalline ZnO's highest peak at 537.6 eV, the median of seven published spectra, which span 1.1 eV. Lines are Gaussians, 1 eV wide at half height, and there are no vibrations or excitations of a second electron. Everything is for 528 to 548 eV. The edge is where the cross-section first reaches 0.25 Mb, the mean energy is weighted by it, and a peak is a maximum that stands out by 3% of the highest. An initial-state shift is the depth of r²SCAN's 1s level with no hole, less the mean in the perfect cell. The O were drawn at random. In, Ga and Zn count as bonded to O within 2.65, 2.35 and 2.5 Å, and to H within 2.45, 2.2 and 2.25, and H to O within 1.3.", "film's_making": "The film is modelled by 8 cubic, periodic and stoichiometric cells of 180 atoms, with no surface and no hydrogen of their own. A learned potential cooled each from a melt, at 10 K/ps from 1,900 to 700 K, at no pressure. r²SCAN relaxed the cells to zero pressure, though a cube keeps a shear stress of about 1 GPa, and aged them: it put a vacancy (neutral, and +2) or a proton at each O, or a hydride beside each metal atom, relaxed, undid that and relaxed again, and kept any form that was over 0.04 eV lower with no O–O or metal–metal bond. A wider search can still find lower ones. A sputtered or ALD film isn't made so, and its structure may differ.", "known_errors": "At three sites in r²SCAN with a whole hole, a 3×3×3 mesh in place of the four k-points changed the cross-section by 1% on average, and moved the edge and peaks by at most 0.1 eV, though a faint peak can come or go. No larger cell was tried, and no second code has repeated a spectrum.", "lab_check": "Six measured peaks of crystalline β-Ga₂O₃, In₂O₃ and Mg(OH)₂ were compared with our nearest ones. On the scale that we had fixed beforehand, from the highest peaks of ZnO and MgO, r²SCAN's with a whole hole were 1.0 eV off on average, or 30% of the peaks' spacing, which misses our bar of 15%. That matched different peaks of MgO, so after seeing the spectra we set the scale here on ZnO alone. On it the miss is 0.5 eV (15%) with a whole hole in either functional, which is no fresh test. Half a hole does as well on the oxides, but gives no separate first peak in the hydroxide. The heights weren't checked, and we found no measured spectrum of a film like these or of a defect.", "series": "O K edges: perfect cells of amorphous In–Ga oxide (In:Ga = 2:1)", "cell": {"name": "cell 3", "atoms": "In48 Ga24 O108", "side_Å": 13.19, "film's_density_g/cm³": 6.44}, "atoms": [{"O": "atom 168", "neighbours_(and_how_many_O_each_metal_has)": "Ga at 2.00 Å (6 O), In at 2.09 Å (6 O), In at 2.14 Å (6 O), In at 2.24 Å (6 O)", "initial-state_shift_in_r²SCAN_eV": -0.48, "cross-section_in_Mb_at_every_0.5_eV_from_528_eV": {"r²SCAN, whole hole": "0.00 0.00 0.00 0.00 0.01 0.02 0.05 0.13 0.24 0.40 0.66 0.90 0.90 0.83 0.81 0.70 0.61 0.57 0.58 0.61 0.65 0.67 0.72 0.75 0.79 0.86 0.87 0.77 0.66 0.59 0.52 0.43 0.35 0.30 0.26 0.26 0.26 0.25 0.26 0.28 0.29"}, "peaks_in_eV_(and_Mb)": {"r²SCAN, whole hole": "533.7 (0.92), 540.8 (0.87)", "r²SCAN, half a hole": "533.8 (0.92), 540.8 (1.04)", "LAK, whole hole": "533.7 (0.89), 540.9 (0.83)"}, "edge_eV": {"r²SCAN, whole hole": 532.03, "r²SCAN, half a hole": 531.98, "LAK, whole hole": 532.04}, "mean_energy_eV": {"r²SCAN, whole hole": 538.75, "r²SCAN, half a hole": 539.04, "LAK, whole hole": 538.77}}, {"O": "atom 76", "neighbours_(and_how_many_O_each_metal_has)": "Ga at 1.93 Å (5 O), In at 2.12 Å (6 O), In at 2.23 Å (6 O), In at 2.26 Å (6 O)", "initial-state_shift_in_r²SCAN_eV": -0.02, "cross-section_in_Mb_at_every_0.5_eV_from_528_eV": {"r²SCAN, whole hole": "0.00 0.00 0.00 0.00 0.00 0.01 0.05 0.12 0.25 0.41 0.56 0.69 0.82 0.90 0.83 0.77 0.86 0.95 0.76 0.63 0.80 1.03 1.05 0.82 0.67 0.64 0.62 0.51 0.41 0.38 0.36 0.33 0.34 0.31 0.25 0.22 0.21 0.22 0.22 0.23 0.25"}, "peaks_in_eV_(and_Mb)": {"r²SCAN, whole hole": "534.5 (0.90), 536.4 (0.95), 538.8 (1.08)", "r²SCAN, half a hole": "534.3 (0.83), 536.2 (1.01), 538.9 (1.29)", "LAK, whole hole": "534.6 (0.87), 536.3 (0.94), 538.8 (1.02)"}, "edge_eV": {"r²SCAN, whole hole": 532.0, "r²SCAN, half a hole": 531.92, "LAK, whole hole": 531.98}, "mean_energy_eV": {"r²SCAN, whole hole": 538.37, "r²SCAN, half a hole": 538.72, "LAK, whole hole": 538.38}}, {"O": "atom 160", "neighbours_(and_how_many_O_each_metal_has)": "In at 2.04 Å (5 O), In at 2.15 Å (6 O), In at 2.31 Å (6 O)", "initial-state_shift_in_r²SCAN_eV": -0.37, "cross-section_in_Mb_at_every_0.5_eV_from_528_eV": {"r²SCAN, whole hole": "0.00 0.00 0.00 0.01 0.04 0.12 0.30 0.55 0.76 0.98 1.06 0.84 0.57 0.48 0.52 0.57 0.63 0.69 0.62 0.53 0.52 0.54 0.61 0.62 0.54 0.44 0.37 0.36 0.36 0.34 0.30 0.29 0.32 0.33 0.32 0.33 0.37 0.43 0.50 0.52 0.52"}, "peaks_in_eV_(and_Mb)": {"r²SCAN, whole hole": "532.9 (1.07), 536.5 (0.69), 539.3 (0.63)", "r²SCAN, half a hole": "532.9 (1.24), 536.3 (0.80), 539.1 (0.79)", "LAK, whole hole": "532.9 (1.06), 536.5 (0.67), 539.3 (0.60)"}, "edge_eV": {"r²SCAN, whole hole": 530.89, "r²SCAN, half a hole": 530.78, "LAK, whole hole": 530.85}, "mean_energy_eV": {"r²SCAN, whole hole": 538.21, "r²SCAN, half a hole": 538.22, "LAK, whole hole": 538.18}}, {"O": "atom 74", "neighbours_(and_how_many_O_each_metal_has)": "Ga at 1.94 Å (5 O), In at 2.13 Å (6 O), In at 2.23 Å (6 O), In at 2.27 Å (6 O)", "initial-state_shift_in_r²SCAN_eV": 0.28, "cross-section_in_Mb_at_every_0.5_eV_from_528_eV": {"r²SCAN, whole hole": "0.00 0.00 0.00 0.00 0.00 0.01 0.03 0.09 0.22 0.42 0.71 1.13 1.32 1.20 0.95 0.80 0.74 0.69 0.61 0.52 0.44 0.42 0.45 0.53 0.55 0.52 0.51 0.52 0.52 0.52 0.48 0.42 0.36 0.30 0.30 0.32 0.32 0.32 0.32 0.33 0.34"}, "peaks_in_eV_(and_Mb)": {"r²SCAN, whole hole": "534.0 (1.32), 539.8 (0.55)", "r²SCAN, half a hole": "534.2 (1.32), 539.6 (0.68)", "LAK, whole hole": "534.0 (1.27), 539.8 (0.52)"}, "edge_eV": {"r²SCAN, whole hole": 532.07, "r²SCAN, half a hole": 531.96, "LAK, whole hole": 532.07}, "mean_energy_eV": {"r²SCAN, whole hole": 538.4, "r²SCAN, half a hole": 538.54, "LAK, whole hole": 538.4}}, {"O": "atom 98", "neighbours_(and_how_many_O_each_metal_has)": "In at 2.16 Å (5 O), In at 2.21 Å (6 O), In at 2.22 Å (6 O), In at 2.31 Å (5 O)", "initial-state_shift_in_r²SCAN_eV": 0.11, "cross-section_in_Mb_at_every_0.5_eV_from_528_eV": {"r²SCAN, whole hole": "0.00 0.00 0.00 0.00 0.01 0.02 0.08 0.21 0.54 1.07 1.50 1.34 0.83 0.47 0.36 0.43 0.48 0.49 0.54 0.65 0.72 0.68 0.62 0.58 0.59 0.62 0.58 0.49 0.43 0.41 0.41 0.37 0.31 0.28 0.26 0.28 0.32 0.34 0.33 0.30 0.25"}, "peaks_in_eV_(and_Mb)": {"r²SCAN, whole hole": "533.1 (1.51), 538.0 (0.72), 546.5 (0.34)", "r²SCAN, half a hole": "533.2 (1.66), 538.4 (0.81), 546.2 (0.38)", "LAK, whole hole": "533.0 (1.44), 538.0 (0.67), 546.4 (0.33)"}, "edge_eV": {"r²SCAN, whole hole": 531.58, "r²SCAN, half a hole": 531.49, "LAK, whole hole": 531.54}, "mean_energy_eV": {"r²SCAN, whole hole": 538.08, "r²SCAN, half a hole": 538.14, "LAK, whole hole": 538.07}}, {"O": "atom 120", "neighbours_(and_how_many_O_each_metal_has)": "In at 2.06 Å (5 O), In at 2.15 Å (6 O), In at 2.20 Å (6 O), In at 2.36 Å (6 O)", "initial-state_shift_in_r²SCAN_eV": 0.34, "cross-section_in_Mb_at_every_0.5_eV_from_528_eV": {"r²SCAN, whole hole": "0.00 0.00 0.00 0.00 0.01 0.04 0.14 0.32 0.60 0.84 1.03 0.89 0.61 0.49 0.57 0.66 0.62 0.57 0.54 0.56 0.68 0.81 0.85 0.80 0.71 0.65 0.60 0.56 0.52 0.48 0.41 0.34 0.28 0.25 0.26 0.27 0.26 0.24 0.24 0.26 0.28"}, "peaks_in_eV_(and_Mb)": {"r²SCAN, whole hole": "533.1 (1.03), 535.5 (0.66), 539.0 (0.85)", "r²SCAN, half a hole": "533.0 (1.11), 535.2 (0.75), 539.0 (0.98)", "LAK, whole hole": "533.0 (0.96), 535.5 (0.68), 538.9 (0.82)"}, "edge_eV": {"r²SCAN, whole hole": 531.34, "r²SCAN, half a hole": 531.2, "LAK, whole hole": 531.27}, "mean_energy_eV": {"r²SCAN, whole hole": 538.2, "r²SCAN, half a hole": 538.37, "LAK, whole hole": 538.19}}, {"O": "atom 177", "neighbours_(and_how_many_O_each_metal_has)": "In at 2.06 Å (6 O), In at 2.11 Å (5 O), In at 2.13 Å (7 O)", "initial-state_shift_in_r²SCAN_eV": -0.69, "cross-section_in_Mb_at_every_0.5_eV_from_528_eV": {"r²SCAN, whole hole": "0.00 0.00 0.00 0.00 0.02 0.06 0.18 0.40 0.62 0.83 1.01 0.84 0.54 0.41 0.42 0.44 0.45 0.57 0.73 0.83 0.83 0.78 0.73 0.70 0.62 0.56 0.56 0.54 0.46 0.36 0.32 0.29 0.27 0.29 0.30 0.32 0.34 0.38 0.40 0.43 0.44"}, "peaks_in_eV_(and_Mb)": {"r²SCAN, whole hole": "533.0 (1.01), 537.7 (0.85)", "r²SCAN, half a hole": "533.0 (1.14), 539.1 (0.95)", "LAK, whole hole": "533.0 (0.98), 537.7 (0.82)"}, "edge_eV": {"r²SCAN, whole hole": 531.18, "r²SCAN, half a hole": 530.96, "LAK, whole hole": 531.16}, "mean_energy_eV": {"r²SCAN, whole hole": 538.47, "r²SCAN, half a hole": 538.59, "LAK, whole hole": 538.47}}, {"O": "atom 128", "neighbours_(and_how_many_O_each_metal_has)": "Ga at 1.90 Å (4 O), In at 2.10 Å (5 O), In at 2.21 Å (5 O)", "initial-state_shift_in_r²SCAN_eV": -0.2, "cross-section_in_Mb_at_every_0.5_eV_from_528_eV": {"r²SCAN, whole hole": "0.00 0.00 0.00 0.00 0.01 0.02 0.08 0.20 0.42 0.63 0.81 0.93 0.89 0.79 0.70 0.61 0.60 0.69 0.76 0.78 0.78 0.82 0.76 0.70 0.65 0.58 0.50 0.43 0.42 0.42 0.35 0.30 0.29 0.27 0.30 0.33 0.32 0.33 0.34 0.35 0.34"}, "peaks_in_eV_(and_Mb)": {"r²SCAN, whole hole": "533.6 (0.93), 538.5 (0.82)", "r²SCAN, half a hole": "533.8 (0.89), 538.9 (1.02)", "LAK, whole hole": "533.6 (0.92), 538.5 (0.79)"}, "edge_eV": {"r²SCAN, whole hole": 531.63, "r²SCAN, half a hole": 531.48, "LAK, whole hole": 531.63}, "mean_energy_eV": {"r²SCAN, whole hole": 538.38, "r²SCAN, half a hole": 538.64, "LAK, whole hole": 538.38}}], "mean_spectrum_of_those_atoms": {"cross-section_in_Mb_at_every_0.5_eV_from_528_eV": {"r²SCAN, whole hole": "0.00 0.00 0.00 0.00 0.01 0.04 0.11 0.25 0.46 0.70 0.92 0.94 0.81 0.70 0.64 0.62 0.62 0.65 0.64 0.64 0.68 0.72 0.72 0.69 0.64 0.61 0.57 0.52 0.47 0.44 0.39 0.35 0.31 0.29 0.28 0.29 0.30 0.31 0.33 0.34 0.34", "r²SCAN, half a hole": "0.00 0.00 0.00 0.01 0.03 0.07 0.16 0.28 0.46 0.72 0.97 0.98 0.86 0.76 0.71 0.72 0.75 0.75 0.73 0.73 0.78 0.85 0.90 0.88 0.81 0.77 0.73 0.67 0.61 0.56 0.49 0.43 0.38 0.35 0.34 0.34 0.35 0.36 0.37 0.38 0.37", "LAK, whole hole": "0.00 0.00 0.00 0.00 0.01 0.05 0.12 0.26 0.46 0.69 0.88 0.90 0.78 0.69 0.65 0.63 0.62 0.63 0.61 0.61 0.64 0.68 0.69 0.66 0.61 0.58 0.56 0.51 0.47 0.44 0.39 0.35 0.31 0.29 0.28 0.29 0.30 0.31 0.32 0.33 0.33"}, "peaks_in_eV_(and_Mb)": {"r²SCAN, whole hole": "533.3 (0.96), 538.8 (0.73)", "r²SCAN, half a hole": "533.2 (1.01), 536.3 (0.76), 539.1 (0.90)", "LAK, whole hole": "533.3 (0.92), 538.8 (0.69)"}, "edge_eV": {"r²SCAN, whole hole": 531.49, "r²SCAN, half a hole": 531.38, "LAK, whole hole": 531.46}, "mean_energy_eV": {"r²SCAN, whole hole": 538.36, "r²SCAN, half a hole": 538.53, "LAK, whole hole": 538.36}}, "run_times": ["r²SCAN ground state, with core levels and field gradients, in VASP (180 atoms): 1,109 s on 16 vCPUs (AMD EPYC).", "r²SCAN single point with a core hole, and its absorption at that density, in VASP, 8 runs (180 atoms): 2,389 to 3,437 s each on 16 vCPUs (AMD EPYC, Intel Xeon).", "r²SCAN single point with half a core hole, and its absorption at that density, in VASP, 8 runs (180 atoms): 2,352 to 2,757 s each on 16 vCPUs (AMD EPYC, Intel Xeon).", "LAK single point with a core hole, and its absorption at that density, in VASP, 8 runs (180 atoms): 1,189 to 4,703 s each on 16 vCPUs (AMD EPYC, Intel Xeon).", "LAK ground state, with core levels and field gradients, in VASP (180 atoms): 1,171 s on 16 vCPUs (AMD EPYC)."]}